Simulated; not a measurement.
{"formula": "Ni7AlGe2", "space_group": "I4/mmm", "property": "plasma frequency and Fermi velocity", "method": {"name": "r²SCAN", "program": "The DFT code and BoltzTraP2 26.3.1", "known_error": "In our tests on 28 metals, its plasma frequencies missed the measured ones by 13% in the median and were mostly too high, most of all in the magnets Fe and FeSn, at 1.7 and 2.6 times the measured."}, "notes": ["BoltzTraP2 interpolated the bands from 180 irreducible k-points. The sums over the Fermi surface are at 300 K, without spin–orbit coupling. The plasma frequency is Drude's, unscreened. All electrons are taken to have one mean free path λ, which isn't calculated. Correlations that make electrons heavier are left out."], "values": {"plasma_frequency_eV": 3.49, "rms_fermi_velocity_1e5_m_per_s": 3.62, "resistivity_times_mean_free_path_1e-16_ohm_m2": 15.7, "lowest_plasma_frequency_eV": 3.3, "highest_plasma_frequency_eV": 3.84, "resistivity_times_mean_free_path_along_best_axis_1e-16_ohm_m2": 12.0, "resistivity_times_mean_free_path_along_worst_axis_1e-16_ohm_m2": 18.6}, "structure": {"cell": {"a": 3.685, "c": 18.05}, "sites": [["Ni", "2a", 0, 0, 0], ["Ni", "4d", 0, 0.5, 0.25], ["Ni", "8g", 0, 0.5, 0.0919], ["Al", "2b", 0, 0, 0.5], ["Ge", "4e", 0, 0, 0.1702]], "relaxed_in": "r²SCAN", "starting_structure": "a calculated one from the Alexandria database"}, "ground_state": {"method": "r²SCAN", "program": "dft", "energy_above_hull_meV_per_atom": 87, "magnetic_order": "none"}, "notes_on_the_results": {"notes": ["The plasma frequency is 3.30 eV in the ab plane and 3.84 along c, with a root mean square of 3.49. On their own k-mesh, these sums have 0.44 states per eV and atom at the Fermi level.", "The resistivity times λ is 18.6 × 10⁻¹⁶ Ω m² in the ab plane and 12.0 along c, with a harmonic mean of 15.7."]}, "run_times": {"this_property": ["r²SCAN single point with band energies (10 atoms, 512 k-points, bands at 72 k-points): 25 s on 4 vCPUs (Intel Xeon).", "r²SCAN single point with band energies, 2 runs (10 atoms, 512 k-points): 15 s (bands at 180 k-points) and 17 s (bands at 320 k-points) on 16 vCPUs (Intel Xeon).", "BoltzTraP2, band interpolation and Boltzmann transport, 2 runs (10 atoms, 10 bands): 6 s (72 irreducible k-points) and 6 s (180 irreducible k-points) on 4 vCPUs (AMD EPYC).", "Together these used 11 vCPU-minutes."]}}